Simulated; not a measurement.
{"step": "OH* → H* + O*", "covered_by": "O*, 12 in the cell, or 8.9 a nm²", "face": "Ru(10-15)", "about": "Part of a network of reactions for the thermal atomic layer deposition of Ru on itself. The slab was cut from the crystal at rev-vdW-DF2's lattice (a = 2.711, c = 4.276 Å), and is 7.2 Å thick, with its lowest 50% of atoms held. It has narrow (0001) terraces, between steps of both close-packed sorts. In rev-vdW-DF2's tests of this slab with Cl, CO and an adatom, a finer k-mesh than the energies' moved an energy of adsorption by up to 0.01 eV (0.6%), a wider cell (where the site was the same) by 0.01 eV (0.6%), and more held layers by 0.13 eV (7.0%), where the percentages are of those energies' mean size.", "method": "Plane-wave PAW DFT in our DFT code. rev-vdW-DF2 made the structures and vibrations, from starts that learned potentials proposed, and r²SCAN+rVV10, optB88-vdW and RPBE are single points on those structures. optB88-vdW is close kin to rev-vdW-DF2, so their agreement shows little. RPBE has no dispersion, so it binds large fragments too weakly, to the slab and to each other. A star marks what is adsorbed. Energies are electronic, with no zero-point energy unless they say so. PET-MAD ran with D3 dispersion. The slab is Ru80, with its lowest 40 atoms held, in a cell of 1.35 nm² by 22.5 Å, with a dipole correction. Its k-mesh is 2×2 shifted for structures and 3×3 for energies, which are extrapolated from a Gaussian smearing of 0.2 eV. Each energy had a search for lower electronic states. rev-vdW-DF2's also tested for a magnet, and the other methods have spin only where it found one. In a bond or a structure the slab's atoms are marked (s) and the layer's (l), and z is from the slab's highest atom under the layer alone. Atoms count as bonded within 1.22 times the sum of their covalent radii plus 0.1 Å, and hollows of different stacking aren't told apart. Wavenumbers are with the slab held still, so by the reduced mass the stretch of a bond to one of its atoms is too low, by up to about half where that atom is much the lighter. The layer is held still too, so the stretch of a heavy atom's bond to one of its light atoms can be several times too low. The layer's copies are spectators, and whatever the equation names is added to them. Every structure has that same count, which stay whole on the slab but are arranged anew, and its energy is taken against the layer alone, as its own search arranged it, which needn't be the lowest way. What is added can squeeze the spectators into the rest of a small cell, which can cost more than on a wide face at this coverage. Only a metal atom that is added, bare or in a complex, may bond to spectators, and not if one of its ligands is their like. Any other bond to one counts as another species, and so as another step. Whether such a layer would form, or last at a process's temperature, isn't tested here. Each reactant and product is at its lowest found, in a cell of its own with the whole layer.", "the_layer_alone_in_rev-vdW-DF2": {"copies_by_their_bonds": {"O to 3 Ru": 8, "O to 2 Ru": 4}}, "search": "The learned potential PET-MAD began 18 scans and 40 guesses with the bonds half made, tried tops in 112 further arrangements of the spectators, and refined the lowest. DFT tried 3 of its lowest paths, and a lower one may exist. Moves between sites, of the spectators too, are taken to be faster than the step.", "known_errors": ["Against 15 barriers of small molecules on Ru, Rh, Ir and NiAl, derived from measurements (three are those of functionals that match molecular beams, one of them RPBE), the mean absolute error was 0.41 eV (46% of the mean size) in rev-vdW-DF2, 0.50 (55%) in r²SCAN+rVV10, 0.35 (39%) in optB88-vdW and 0.16 (18%) in RPBE. On average rev-vdW-DF2 put the 7 from the gas 0.56 eV (77%) too low, the 5 splittings on the surface 0.29 eV (31%) too low and the 3 recombinations 0.28 eV (22%) too high. In rev-vdW-DF2, 29 differences between them of over 0.2 eV (0.87 on average) were 58% off, and 86% had the right sign. So rev-vdW-DF2 missed our pass mark (0.2 eV and 25%, with differences under 50% off and 85% right in sign). RPBE met it. Trends between faces are barely tested. No measured case had a halogen, a precursor or a large ligand, or was on Mo or a silicide.", "That check is of clean faces. Among spectators only two values were checked, water's binding among O on Ru and CO's barrier to burning among O on Rh (with 0.44 of a layer, against the measured 0.5), and the mean absolute error was 0.18 eV (20% of the mean size) in rev-vdW-DF2, 0.33 (37%) in r²SCAN+rVV10, 0.18 (21%) in optB88-vdW and 0.27 (30%) in RPBE. These are too few for a pass.", "A lower arrangement may exist. A fragment that is no step's reactant has seldom had such a start.", "Of 161 random states and tops on covered faces, a search twice as long from another seed found one lower by over 0.1 eV for 29 (18%), by 1.12 eV at most, and only a higher one for 25. It found one for 1 of the 2 that had none.", "In 14 random cases with no spin in the narrower cells, VASP's r²SCAN+rVV10 gave the saddles' heights over their two ends within 0.008 eV of this program's on average (1.0% of their mean size), and 0.04 eV at worst."], "outcome": "The top is a saddle that was converged on DFT's forces, with a negative curvature along its mode. DFT relaxations from its two sides gave the structures before and after it. Those could stop at 0.05 eV/Å, so either may be a shelf and no true minimum.", "top_above_the_reactants_eV": {"covered": {"r²SCAN+rVV10": 1.48, "optB88-vdW": 1.33, "RPBE": 1.44}, "clean": {"rev-vdW-DF2": 0.87, "r²SCAN+rVV10": 0.95, "optB88-vdW": 0.94, "RPBE": 1.01}}, "top_above_the_products_eV": {"covered": {"r²SCAN+rVV10": 0.84, "optB88-vdW": 0.65, "RPBE": 0.63}, "clean": {"rev-vdW-DF2": 1.27, "r²SCAN+rVV10": 1.38, "optB88-vdW": 1.32, "RPBE": 1.34}}, "reaction_energy_eV": {"covered": {"rev-vdW-DF2": 0.63, "r²SCAN+rVV10": 0.64, "optB88-vdW": 0.68, "RPBE": 0.81, "range": "0.18 eV, 26% of their mean size (0.05 eV without RPBE)", "signs": "agree"}, "clean": {"rev-vdW-DF2": -0.39, "r²SCAN+rVV10": -0.43, "optB88-vdW": -0.38, "RPBE": -0.34}}, "rise_of_the_top_from_the_clean_face_eV": {"r²SCAN+rVV10": 1.27, "optB88-vdW": 1.1, "RPBE": 1.26, "signs": "agree"}, "rates": {"about": "By transition-state theory, at kT/h over the highest in free energy of the top and the two sides, with no tunnelling, diffusion or count of equivalent paths. Where two fragments meet, a constant is per site, and is to be multiplied by both coverages. The adsorbate's atoms vibrate harmonically on a rigid slab, with imaginary modes and those under 50 cm⁻¹ raised to that, which understates the entropy of what is loosely bound. They leave out the layer's own vibrations and the entropy of its arrangements.", "°C": [200, 300, 400], "forward": {"rev-vdW-DF2_zero_point_change_to_the_top_eV": -0.2, "rev-vdW-DF2_prefactor_over_the_top_at_300_°C_per_s": "4.7e+12", "log10_rate_constant_per_s": {"rev-vdW-DF2": [0.9, 3.0, 4.5], "r²SCAN+rVV10": [-1.0, 1.4, 3.1], "optB88-vdW": [0.6, 2.7, 4.3], "RPBE": [-0.6, 1.8, 3.4], "range": [1.9, 1.6, 1.4], "range_without_RPBE": [1.9, 1.6, 1.4]}}, "backward": {"rev-vdW-DF2_zero_point_change_to_the_top_eV": -0.08, "rev-vdW-DF2_prefactor_over_the_top_at_300_°C_per_s": "7.7e+12", "log10_rate_constant_per_s": {"rev-vdW-DF2": [6.5, 7.7, 8.5], "r²SCAN+rVV10": [4.7, 6.2, 7.2], "optB88-vdW": [6.7, 7.9, 8.7], "RPBE": [6.9, 8.0, 8.8], "range": [2.2, 1.8, 1.6], "range_without_RPBE": [2.0, 1.7, 1.5]}}}, "in_rev-vdW-DF2": {"apart": {"OH*": "O to 2 Ru", "H*": "H to 3 Ru", "O*": "O to 2 Ru"}, "along_the_path": {"before": {"eV_against_the_top_on_the_structures_mesh": -1.0, "parting_O1–H2_Å": 0.98, "bonded": "O to 2 Ru"}, "top": {"eV_against_the_top_on_the_structures_mesh": 0.0, "parting_O1–H2_Å": 1.38, "bonded": "O to 2 Ru; H to 2 Ru"}, "after": {"eV_against_the_top_on_the_structures_mesh": -0.47, "parting_O1–H2_Å": 2.24, "bonded": "O to 2 Ru; H to 3 Ru"}}, "at_the_top": {"bonds_to_the_slab_Å": {"O1–Ru(s)": [1.95, 1.95], "H2–Ru(s)": [2.0, 2.0]}, "bader_charges_e": {"O1": -0.81, "H2": 0.15}, "work_function_eV": {"the_layer_alone": 6.38, "with_it": 6.33}, "wavenumbers_cm-1": "1311i 268 396 570 643 828", "to_the_nearest_spectators_Å": ["H2–O(l) 2.69", "H2–O(l) 2.70", "H2–O(l) 2.91"], "structure_Å": "O1 0.00 0.00 0.72; H2 -1.07 -0.09 -0.13; Ru(s) 1.03 1.45 -0.07; Ru(s) 1.38 -1.11 -0.09; Ru(s) -1.16 1.27 -1.60; Ru(s) -0.84 -1.42 -1.61; O(l) -1.09 -2.78 -0.16; O(l) -1.74 2.53 -0.14; O(l) -3.44 -1.63 0.58"}}, "run_times": ["a search for a fragment's layers with the learned potential PET-MAD (112 atoms): 3,385 s on 16 vCPUs (AMD EPYC).", "anneals by molecular dynamics, and relaxations with a learned potential, and not DFT (92 atoms): 122 s on one shared H100.", "relaxations with a learned potential, and not DFT (92 atoms): 2 s on one shared H100.", "rev-vdW-DF2 relaxation of a slab in our DFT code, 5 runs (92 atoms): 61 to 172 s each on 16 vCPUs (AMD EPYC).", "rev-vdW-DF2 single point on a slab in our DFT code, with a search for lower electronic states, 3 runs (92 to 94 atoms): 49 to 1,312 s each on 16 vCPUs (AMD EPYC, Intel Xeon).", "a search for a fragment's poses with the learned potential PET-MAD (82 atoms): 105 s on 16 vCPUs (AMD EPYC).", "a search for a step's saddles with the learned potential PET-MAD, 2 runs (82 to 94 atoms): 738 to 1,541 s each on 16 vCPUs (AMD EPYC).", "a search for a fragment's poses among spectators with the learned potential PET-MAD (94 atoms): 226 s on 16 vCPUs (AMD EPYC).", "rev-vdW-DF2 search for a saddle and its ends in our DFT code, with the learned potential PET-MAD choosing the steps (94 atoms): 1,705 s on 16 vCPUs (Intel Xeon).", "r²SCAN+rVV10 single point on a slab in our DFT code, with a search for lower electronic states, 2 runs (92 to 94 atoms): 197 to 301 s each on 16 vCPUs (AMD EPYC).", "optB88-vdW single point on a slab in our DFT code, with a search for lower electronic states, 2 runs (92 to 94 atoms): 114 to 123 s each on 16 vCPUs (AMD EPYC).", "RPBE single point on a slab in our DFT code, with a search for lower electronic states, 2 runs (92 to 94 atoms): 83 to 138 s each on 16 vCPUs (AMD EPYC, Intel Xeon).", "rev-vdW-DF2 force constants of an adsorbate by finite differences in our DFT code (94 atoms): 221 s on 16 vCPUs (AMD EPYC)."]}